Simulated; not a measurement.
{"formula": "RbSn2Br5", "space_group": "I4/mcm", "property": "lattice thermal conductivity", "of": {"temperature_K": 300}, "method": {"name": "harmonic phonons by finite displacements in r²SCAN+rVV10", "program": "Our DFT code for the forces and phonopy 4.13 for the interpolation, with our own scripts for the force constants and sums", "known_error": "In our tests of r²SCAN, 11 of 136 crystals with a measured structure had an imaginary mode, and in 7 crystals whose lowest mode was at 20i to 73i cm⁻¹, VASP's lay within 9 cm⁻¹ of it."}, "notes": ["Wavevectors q are in the reciprocal axes of the conventional cell.", "The values leave out spin–orbit coupling.", "The remaining notes are on the crystal's structure and ground state.", "The gap of a halide in r²SCAN+rVV10 is typically 25 to 35% too narrow, by our tests."], "values": {"conductivity_W_per_m_K": null}, "structure": {"cell": {"a": 8.355, "c": 14.604}, "sites": [["Rb", "4a", 0, 0, 0.25], ["Sn", "8h", 0.1777, 0.6777, 0], ["Br", "4c", 0, 0, 0], ["Br", "16l", 0.1605, 0.6605, 0.364]], "relaxed_in": "r²SCAN+rVV10", "starting_structure": "a calculated one from the Materials Project"}, "ground_state": {"method": "r²SCAN+rVV10", "program": "our DFT code", "energy_above_hull_meV_per_atom": 0, "magnetic_order": "none"}, "notes_on_the_results": {"notes": ["No conductivity was calculated, since the Boltzmann equation needs every phonon to be real.", "There are imaginary modes at 3 of the 4 wavevectors that were calculated. The lowest calculated mode is 18i cm⁻¹ at q = (1/2, 1/2, 0). It has 91% of its kinetic energy on Sn, and moves the atoms mostly perpendicular to c. Sn moves furthest. So the crystal would probably distort at 0 K, unless zero-point motion prevents it. Heat can make such a structure stable, which harmonic phonons can't show."]}, "run_times": {"this_property": ["Our DFT code, r²SCAN+rVV10 single point (16 atoms, 4×4×4 k-mesh): 22 s on 4 vCPUs (AMD EPYC).", "Our DFT code, r²SCAN+rVV10 single point, 35 runs: from 12 s (16 atoms, 4×4×4 k-mesh) to 37 s (32 atoms, 32 k-points) on 16 vCPUs, summing to 16 min.", "Our DFT code, r²SCAN DFPT permittivity and Born charges with their ground state (16 atoms, 32 k-points, further k-points of its own for the field's response): 12 s on 16 vCPUs (AMD EPYC).", "phonopy, phonon spectrum and thermal properties from given force constants (16 atoms): 3 s on 4 vCPUs (AMD EPYC).", "phonopy, phonon density of states from given force constants (16 atoms): 2 s on 4 vCPUs (AMD EPYC).", "Together these used 4.3 vCPU-hours."]}}